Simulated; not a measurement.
{"formula": "RbB3H8", "space_group": "Cmcm", "property": "band gap", "method": {"name": "HSE06, without phonons or spin–orbit coupling, but for the values that name the coupling", "program": "dft"}, "notes": ["Coordinates of k are in the reciprocal axes of the conventional cell."], "values": {"band_gap_eV": 7.12, "gap_type": "indirect, but nearly direct", "valence_top_at": "zone-boundary point k = (0, 1, 0)", "conduction_bottom_at": "zone-boundary point k = (0, 1, 0.5)", "least_direct_gap_eV": 7.14, "least_direct_gap_at": "zone-boundary point k = (0, 1, 0)", "band_gap_with_spin_orbit_eV": 7.12}, "structure": {"cell": {"a": 7.184, "b": 8.253, "c": 8.417}, "sites": [["Rb", "4c", 0, 0.1746, 0.25], ["B", "4c", 0, 0.5975, 0.25], ["B", "8f", 0, 0.2175, 0.643], ["H", "8f", 0, 0.3567, 0.5812], ["H", "8g", 0.1404, 0.5182, 0.25], ["H", "16h", 0.142, 0.1575, 0.5941]], "relaxed_in": "r²SCAN", "starting_structure": "a guess, made by putting other elements into another crystal's structure, and relaxing or resizing it with learned potentials"}, "ground_state": {"method": "r²SCAN", "program": "dft", "energy_above_hull_meV_per_atom": 49, "band_gap_eV": 6.29, "magnetic_order": "none"}, "notes_on_the_results": {"notes": ["Spin–orbit coupling doesn't change the gap in r²SCAN on this structure, and so is taken not to change HSE06's.", "The remaining notes are on the crystal's structure and ground state.", "The crystal's relaxation began in space group P2_1/m with 24 atoms in the primitive cell, and ended within 0.03 Å of the higher symmetry of space group Cmcm."], "on_the_method": {"known_error": "In our tests on 19 crystals other than halides to which it gave over 6 eV, HSE06 missed the measured gap, mostly an edge of absorption, by 0.65 eV on average, and was usually too narrow."}}, "run_times": {"this_property": ["HSE06 single point with band energies (24 atoms, 24 k-points, bands at 6 k-points): 10 s on 16 vCPUs (Intel Xeon).", "r²SCAN+SOC single point with band energies (24 atoms, 40 k-points, with a search for the band edges over many further k-points): 19 s on 16 vCPUs (Intel Xeon).", "Together these used 7.7 vCPU-minutes.", "Of these, the runs added for a study of the band edges with spin–orbit coupling (methods run: r²SCAN+SOC) used 5.1 vCPU-minutes.", "A calculation may also rest on runs that weren't added for it."]}}